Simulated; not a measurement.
{"formula": "Zr3Ni2IrZn3", "space_group": "P-62m", "property": "plasma frequency and Fermi velocity", "method": {"name": "r²SCAN", "program": "The DFT code and BoltzTraP2 26.3.1", "known_error": "In our tests on 28 metals, its plasma frequencies missed the measured ones by 13% in the median and were mostly too high, most of all in the magnets Fe and FeSn, at 1.7 and 2.6 times the measured."}, "notes": ["BoltzTraP2 interpolated the bands from 315 irreducible k-points. The sums over the Fermi surface are at 300 K, without spin–orbit coupling. The plasma frequency is Drude's, unscreened. All electrons are taken to have one mean free path λ, which isn't calculated. Correlations that make electrons heavier are left out."], "structure": {"cell": {"a": 7.073, "c": 3.299}, "sites": [["Zr", "3f", 0.3937, 0, 0], ["Ni", "2d", "1/3", "2/3", 0.5], ["Ir", "1a", 0, 0, 0], ["Zn", "3g", 0.7176, 0, 0.5]], "relaxed_in": "r²SCAN", "starting_structure": "a calculated one from the Open Quantum Materials Database"}, "values": {"plasma_frequency_eV": 3.33, "rms_fermi_velocity_1e5_m_per_s": 3.25, "resistivity_times_mean_free_path_1e-16_ohm_m2": 15.5, "lowest_plasma_frequency_eV": 3.28, "highest_plasma_frequency_eV": 3.41, "resistivity_times_mean_free_path_along_best_axis_1e-16_ohm_m2": 14.7, "resistivity_times_mean_free_path_along_worst_axis_1e-16_ohm_m2": 15.8}, "ground_state": {"method": "r²SCAN", "program": "dft", "energy_above_hull_meV_per_atom": 73, "magnetic_order": "none"}, "notes_on_the_results": {"notes": ["The plasma frequency is 3.28 eV in the ab plane and 3.41 along c, with a root mean square of 3.33. On their own k-mesh, these sums have 0.64 states per eV and atom at the Fermi level.", "The resistivity times λ is 15.8 × 10⁻¹⁶ Ω m² in the ab plane and 14.7 along c, with a harmonic mean of 15.5."]}, "run_times": {"this_property": ["r²SCAN single point with band energies (9 atoms, 432 k-points, bands at 64 k-points): 65 s on 4 vCPUs (Intel Xeon).", "r²SCAN single point with band energies, 4 runs (9 atoms, 432 k-points): from 18 s (bands at 154 k-points) to 36 s (bands at 320 k-points) on 16 vCPUs (Intel Xeon), summing to 1.7 min.", "BoltzTraP2, band interpolation and Boltzmann transport, 3 runs (9 atoms, 7 bands): from 4 s (64 irreducible k-points) to 4 s (315 irreducible k-points) on 4 vCPUs (Intel Xeon), summing to 12 s.", "Together these used 33 vCPU-minutes."]}}